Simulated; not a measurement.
{"formula": "Na5ClF4", "space_group": "C2/m", "property": "spin–orbit splittings at the band edges", "method": {"name": "r²SCAN with spin–orbit coupling", "program": "dft", "known_error": "In our tests on 11 semiconductors with no atom heavier than tellurium, r²SCAN's split-off energies were typically 5% under the measured ones (in Carrier and Wei, arXiv:cond-mat/0403409), while its gaps are usually too narrow, and its spin splittings have had only one test against measurement (Sakano et al., arXiv:1205.3005)."}, "notes": ["The bands, and so the gap, were made self-consistent with spin–orbit coupling, with no atom moved.", "The crystal has an inversion, which with time reversal keeps every level twofold, so no band's spins are split.", "The remaining notes are on the crystal's structure and ground state.", "The gap of a halide in r²SCAN is typically 25 to 35% too narrow, by our tests."], "structure": {"cell": {"a": 11.037, "b": 3.385, "c": 8.649, "beta": 117.2}, "sites": [["Na", "2a", 0, 0, 0], ["Na", "4i", 0.2101, 0, 0.8238], ["Na", "4i", 0.3997, 0, 0.6489], ["Cl", "2c", 0, 0, 0.5], ["F", "4i", 0.1863, 0, 0.2629], ["F", "4i", 0.3984, 0, 0.0912]], "relaxed_in": "r²SCAN", "starting_structure": "a calculated one from the Alexandria database"}, "values": {"r²SCAN_gap_without_the_coupling_eV": 5.26, "r²SCAN_gap_with_the_coupling_eV": 5.26, "valence_top_at": "Γ", "conduction_bottom_at": "Γ", "valence_spin_splitting_meV": 0, "valence_spin_splitting_coefficient_α_eV_Å": 0, "conduction_spin_splitting_meV": 0, "conduction_spin_splitting_coefficient_α_eV_Å": 0}, "ground_state": {"method": "r²SCAN", "program": "dft", "energy_above_hull_meV_per_atom": 58, "magnetic_order": "none"}, "notes_on_the_results": {"notes": ["Without the coupling, neither edge is a threefold level that lies clear of the other bands, so no split-off energy is given."]}, "run_times": {"this_property": ["r²SCAN+SOC single point with band energies (10 atoms, 81 k-points, with a search for the band edges over many further k-points): 7 s on 16 vCPUs (Intel Xeon)."]}}